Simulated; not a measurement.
{"formula": "Ba2Cu3AmO6", "space_group": "P4/mmm", "property": "relaxed structure and formation energy", "method": {"name": "r²SCAN+U (U = 3 eV on Cu)", "program": "dft", "known_error": "On oxides, oxysalts and halides of mono- and divalent Cu in our tests, each left out of the fit of its elements' energies, it missed measured formation enthalpies by 0.02 eV per atom on average."}, "notes": ["DFT took every step of the relaxation. No distortion of lower symmetry was looked for, except any that an order of spins or orbitals brings, so the crystal may be unstable against one.", "The values with spin–orbit coupling rest on a further run, with no atom moved and the spins started along c. All the others leave it out. With Pa to Cm we haven't tested the coupling's effect on the formation energy against measurement, and it can differ much between functionals and between programs.", "The hull is built from a list of measured and predicted phases of these elements, in the same method. Most of those were relaxed by a learned potential and then loosely by DFT, which in a few left the potential's cell as it was.", "The energies of the metals with a U, and of O₂, F₂ and Cl₂, each have a shift that is fitted to measured formation enthalpies.", "The density takes Am's mass number as 243.", "A label such as Cu1 counts that element's sites, in the structure's order.", "Our list of phases has no other structure of this formula, so none was compared.", "Nearly all the compounds of Am from which the hull is built are copies of like elements' compounds, so a missing competing phase is likelier than usual.", "A partly filled 5f shell has several states in r²SCAN, and a calculation can end in one that is up to 0.1 eV per atom above the lowest, with another gap and another ranking of the magnetic orders. In our tests against measurement, r²SCAN bound trivalent americium too weakly, by about 0.8 eV for each Am atom, and tetravalent by 0.4. So it can make americium divalent where it really isn't.", "The moments on americium are the spins alone, without the orbital moment. In trivalent americium, the usual kind, the orbital moment cancels the spin, so americium may really have no moment.", "Americium has no stable isotope, so this crystal is radioactive.", "Its gap is called direct or indirect in the zone of the magnetic cell, which is twice as large as the crystal's primitive cell and folds its bands. r²SCAN puts the filled 5f levels of americium too high and the empty ones too low, so the real gap may be much wider than r²SCAN's, as it was by 1.5 to 2 eV in our tests of three dioxides.", "With spin–orbit coupling a gap in r²SCAN+U is usually too narrow, so it needn't be nearer the real one than the gap without.", "r²SCAN+U can choose the wrong magnetic order, or give one to a crystal that really has none."], "caution": "Some of these results are doubtful; see the notes after them.", "structure": {"cell": {"a": 3.889, "c": 11.89}, "sites": [["Ba", "2g", 0, 0, 0.1928], ["Cu", "1c", 0.5, 0.5, 0], ["Cu", "2h", 0.5, 0.5, 0.358], ["Am", "1b", 0, 0, 0.5], ["O", "2h", 0.5, 0.5, 0.1523], ["O", "4i", 0, 0.5, 0.3748]], "relaxed_in": "r²SCAN+U (U = 3 eV on Cu)", "before_relaxation": {"source": "a guess, made by putting other elements into another crystal's structure, with its cell estimated from like compounds, by learned potentials and a fit to DFT's volumes", "space_group": "P4/mmm", "cell": {"a": 3.852, "c": 12.015}, "sites": [["Ba", "2g", 0, 0, 0.1951], ["Cu", "1c", 0.5, 0.5, 0], ["Cu", "2h", 0.5, 0.5, 0.3625], ["Am", "1b", 0, 0, 0.5], ["O", "2h", 0.5, 0.5, 0.1487], ["O", "4i", 0, 0.5, 0.3754]]}}, "values": {"formation_energy_eV_per_atom": -2.076, "energy_above_hull_meV_per_atom": 35, "band_gap_eV": 0.11, "gap_is_direct": false, "least_direct_gap_eV": 0.24, "density_g_per_cm3": 7.43, "volume_Å3_per_atom": 14.99, "magnetic_order": "antiferromagnetic", "kind_of_order_is_decided_in_this_method": true, "net_moment_μB_per_formula_unit": 0.0, "formation_energy_with_spin_orbit_eV_per_atom": -2.091, "band_gap_with_spin_orbit_eV": 0.0, "dimensions_of_bonding": 3, "is_polar": false, "nearest_neighbours_Å": {"Cu–O": 1.81, "Am–O": 2.45, "Ba–O": 2.79}, "neighbours": {"Ba": "8 O (4 at 2.79 and 4 at 2.91 Å)", "Cu1": "2 O at 1.81 Å (180° apart)", "Cu2": "5 O (4 at 1.95 and 1 at 2.45 Å) [CuO₅ square pyramid]", "Am": "8 O at 2.45 Å [AmO₈ cube]", "O1": "2 Cu at 1.81 and 2.45 Å (180° apart) and 4 Ba at 2.79 Å", "O2": "2 Cu at 1.95 Å (168° apart), 2 Am at 2.45 Å and 2 Ba at 2.91 Å"}, "shortest_distances_of_other_pairs_Å": {"Cu–Am": 3.23, "Cu–Cu": 3.38, "Ba–Cu": 3.38, "Ba–Am": 3.65, "Ba–Ba": 3.89, "Am–Am": 3.89}, "lowest_mixture_of_other_formulas": [{"formula": "BaAmO3", "space_group": "R-3c", "share_of_atoms": 0.417, "formation_energy_eV_per_atom": -3.169, "structure_is_by_analogy": true}, {"formula": "BaCu2O2", "space_group": "I4_1/amd", "share_of_atoms": 0.417, "formation_energy_eV_per_atom": -1.573, "structure_is_from": "the Materials Project"}, {"formula": "CuO", "space_group": "C2/c", "share_of_atoms": 0.167, "formation_energy_eV_per_atom": -0.813, "structure_is_from": "the Materials Project"}], "energy_above_that_mixture_meV_per_atom": 35}, "notes_on_the_results": {"notes": ["Through its 8 O, Ba shares faces with 4 Ba, 4 Cu and 1 Am, and corners with 4 Ba, 4 Cu and 4 Am. Through its 2 O, Cu1 shares corners with 8 Ba and 2 Cu (Cu–O–Cu 180°). Through its 5 O, Cu2 shares faces with 4 Ba, edges with 4 Am, and corners with 5 Cu (Cu–O–Cu 168 to 180°). Through its 8 O, Am shares faces with 2 Ba, edges with 8 Cu and 4 Am, and corners with 8 Ba.", "The formation energy is relative to bcc Ba, Cu's fitted energy, distorted double hcp Am (antiferromagnetic in r²SCAN, unlike the real metal) and O₂'s fitted energy.", "The relaxed crystal is itself among the listed phases, one built by analogy with a form of Ba₂SmCu₃O₆.", "Occupations of the d shells' natural orbitals, out of 1 for each spin, with U = 3 eV on Cu: Cu1, 1.00 × 4, 0.85 in both spins; Cu2, majority 1.00 × 3, 0.98, 0.97 and minority 1.00 × 3, 0.97, 0.47.", "The electrons with a U may settle in several states, and this is the lowest that a search found in this cell.", "With spin–orbit coupling it has no gap, as the valence and conduction bands overlap by at least 0.07 eV."]}, "run_times": {"relaxation_and_ground_state": ["r²SCAN+U single point, 11 runs (spin-polarised): from 32 s (12 atoms, 50 k-points) to 1.9 min (12 atoms, 144 k-points, light settings) on 4 vCPUs (Intel Xeon), summing to 13 min.", "r²SCAN+U single point, 7 runs (spin-polarised): from 22 s (24 atoms, 72 k-points, light settings) to 1.9 min (24 atoms, 100 k-points) on 16 vCPUs, summing to 6.6 min.", "r²SCAN+U search for the lowest filling of the orbitals, 2 runs (spin-polarised, light settings): 33 s (24 atoms, 8 k-points) and 1.7 min (12 atoms, 16 k-points) on 4 vCPUs (Intel Xeon).", "r²SCAN+U relaxation, 2 runs (spin-polarised): 2.5 min (12 atoms, 196 k-points, 13 steps) and 5.6 min (24 atoms, 100 k-points, 7 steps) on 16 vCPUs (Intel Xeon).", "r²SCAN+U single point with band energies, 4 runs (24 atoms, spin-polarised): from 41 s (48 k-points, bands at 12 k-points) to 2.6 min (100 k-points, bands at 96 k-points) on 16 vCPUs (Intel Xeon), summing to 7.4 min.", "r²SCAN+U+SOC single point with band energies (24 atoms, 48 k-points, bands at 12 k-points): 6.1 min on 16 vCPUs (Intel Xeon).", "Together these used 8.6 vCPU-hours."]}}